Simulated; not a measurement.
{"formula": "ZrSe2", "space_group": "P-3m1", "property": "the band gap in the modified Becke–Johnson potential, a semilocal stand-in for a hybrid", "method": {"name": "the mBJ potential, starting from the crystal as relaxed in r²SCAN+rVV10", "program": "VASP 6.6.1", "run_in": "mBJ", "in_general": "Tran and Blaha's potential (2009) is made for gaps. It is self-consistent on the ground state's structure and magnetic order, without spin–orbit coupling. In our tests against measured gaps, it erred by 0.2 eV without bias for 29 common s–p semiconductors, where r²SCAN was 0.55 too low. mBJ averaged 0.7 too low for wide-gap insulators, 0.4 for empty d shells and 1.3 for copper(I). Open d shells can be far off. VASP gives the potential and its levels, and our own scripts find the band edges.", "caveats": ["The authors of mBJ fitted its two parameters to the measured band gaps of 23 solids, and this crystal may have been among them."]}, "values": {"band_gap_in_mBJ_in_eV": 0.72, "excess_of_the_least_direct_gap_over_the_band_gap_in_mBJ_in_eV": 0.66}, "structure": {"cell": {"a": 3.788, "c": 6.183}, "sites": [["Zr", "1a", 0, 0, 0], ["Se", "2d", "1/3", "2/3", 0.2537]], "relaxed_in": "r²SCAN+rVV10", "starting_structure": "a calculated one from the Materials Project"}, "notes_on_the_results": {"notes": ["Band gap in mBJ, by VASP, on the structure that r²SCAN+rVV10 gave: 0.72 eV, indirect, from Γ to L. The least direct gap is 1.38 eV, at Γ.", "The potential's strength c, which follows from the cell's mean of |∇ρ|/ρ, is 1.24. Becke and Johnson's own potential has c = 1.", "Band gap in r²SCAN+rVV10 itself, by our DFT code in the ground state: 0.59 eV, indirect, from Γ to L."]}, "run_times": {"this_calculation": ["VASP, mBJ ground state and band-edge search (3 atoms, 288 k-points): 32 s on 16 vCPUs (AMD EPYC)."]}}